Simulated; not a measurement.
{"formula": "In2O3", "space_group": "Pbcn", "property": "refractive index and optical absorption", "method": {"name": "r²SCAN by independent particles, moved to HSE06's gap, without excitons, local fields, phonons or spin–orbit coupling", "program": "dft", "known_error": "In our tests on 54 crystals with direct gaps over 1.2 eV, it missed the refractive index measured below the gap by 3% on average, while Abbe numbers were about a quarter too high, and absorption near the edge was often only half the measured."}, "notes": ["The onsets share the error of HSE06's gap. In our tests on 31 oxides and halides of Zn, Cd, Ga, In, Ge, Sn or Sb, HSE06's gap was nearly always narrower than the measured one, by 0.55 eV on average.", "The remaining notes are on the crystal's structure and ground state.", "The gap of an oxide of Zn, Cd, In or tetravalent Sn in r²SCAN is often half the real one."], "caution": "The crystal's structure or ground state is in some doubt; see the notes after the results.", "structure": {"cell": {"a": 7.974, "b": 5.516, "c": 5.611}, "sites": [["In", "8d", 0.1146, 0.2475, 0.0288], ["O", "4c", 0, 0.9573, 0.25], ["O", "8d", 0.1508, 0.3904, 0.3955]], "relaxed_in": "r²SCAN", "starting_structure": "a calculated one from the Materials Project"}, "values": {"refractive_index_at_long_wavelengths": 2.06, "electronic_permittivity": 4.24, "refractive_index_at_589_nm": 2.14, "refractive_index_at_589_nm_by_polarisation": {"along a": 2.13, "along b": 2.14, "along c": 2.14}, "birefringence_at_long_wavelengths": 0.015, "birefringence_at_589_nm": 0.014, "abbe_number": null, "onset_of_direct_absorption_at_1_per_μm_eV": 2.97, "onset_above_band_gap_eV": 0.5, "onset_of_direct_absorption_at_10_per_μm_eV": 3.65, "direct_absorption_at_589_nm_per_μm": 0, "efficiency_of_an_ideal_solar_cell_0.5_μm_thick_by_direct_absorption_percent": 5.2}, "measured": ["Measured on In2O3 (bixbyite, Ia-3): electronic permittivity 4.6.", "Measured on In2O3 (Ia-3): electronic permittivity 4.08 (single crystal).", "Measured on In2O3 (Ia-3): refractive index 1.9985 (minimum-deviation prism).", "Measured on In2O3 (Ia-3): refractive index 1.95 (at 1250 nm).", "Measured on In2O3 (Ia-3): refractive index 2.1.", "Measured on In2O3 (cubic, Tl2O3 type, Ia-3): refractive index 2.08 (at 589.3 nm).", "Measured on In2O3 (Ia-3): refractive index 2.043 (single crystal, at 800 nm).", "Measured on In2O3 (Ia-3): refractive index 2.0778 (at 643.8 nm, minimum-deviation prism).", "Measured on In2O3 (Ia-3): refractive index 1.958."], "ground_state": {"method": "r²SCAN", "program": "dft", "energy_above_hull_meV_per_atom": 39, "magnetic_order": "none"}, "notes_on_the_results": {"notes": ["Every transition is moved up by 0.89 eV, which makes the least direct gap 2.48 eV, as in HSE06. That is also its band gap.", "The transition across r²SCAN's least direct gap, at Γ, is forbidden or nearly so: its Kane energy 2|p|²/m is under 0.01 eV. The first transition at that point whose mean Kane energy is 1 eV or more lies 0.50 eV higher.", "Direct absorption that is under 1 per μm, but can still matter in a thick piece, begins at the least direct gap of 2.48 eV.", "The polarisations' onsets lie close together: their spread, from where one reaches 1 per μm to where all do, is 0.05 eV.", "Up to 9 eV, the mean ε₂, smoothed, has a peak of 4.1 at 7.7 eV.", "The mean index rises by 0.0750 from 656 to 486 nm, for an Abbe number of 15.2, which doesn't count, since the crystal absorbs at or near those wavelengths.", "Sunlight (AM1.5G) offers 6.5 mA/cm² above the band gap of 2.48 eV, of which a film 500 nm thick on a mirror, with no reflection at its front, absorbs 2.6. With only the radiative loss of a perfect absorber with that gap, a film's efficiency would be 5.2%.", "The remaining notes are on the crystal's structure and ground state.", "The crystal lies 39 meV per atom above another structure of this formula, a measured one (COD 2310009) in space group Ia-3."]}, "run_times": {"this_property": ["HSE06 single point with band energies (20 atoms, 32 k-points, bands at 2 k-points): 66 s on 16 vCPUs (Intel Xeon).", "r²SCAN single point with independent-particle optics, 2 runs (20 atoms, 72 k-points): 11 s (1 k-point for the optics, 28 empty bands) and 10 min (56 empty bands) on 4 vCPUs.", "Together these used 59 vCPU-minutes."]}}